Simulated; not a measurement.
{"formula": "La6Cu6O17", "space_group": "P312", "property": "electric field gradients and quadrupole couplings", "method": {"name": "r²SCAN", "program": "dft", "known_error": "In our tests on 74 crystals, 83 quadrupole couplings of various elements lay typically 10% from the measured ones, and within 25% four times in five, though small ones can be far off."}, "notes": ["The gradients are for atoms at rest. Vzz is the tensor's principal value of largest size. A coupling is the size of eQVzz/h, for the isotope's tabulated quadrupole moment Q (Stone, IAEA, INDC(NDS)-0833, 2021). A site's number counts its element's sites in the structure's order."], "caution": "Some of these results are doubtful; see the notes after them.", "values": {"sites": {"La1": {"Vzz_1e21_V_per_m2": -14.7, "asymmetry": 0.0, "isotope": "139La", "quadrupole_coupling_size_MHz": 73.3, "highest_NQR_line_MHz": 15.7}, "La2": {"Vzz_1e21_V_per_m2": 4.5, "asymmetry": 0.0, "isotope": "139La", "quadrupole_coupling_size_MHz": 22.4, "highest_NQR_line_MHz": 4.8}, "La3": {"Vzz_1e21_V_per_m2": 19.0, "asymmetry": 0.0, "isotope": "139La", "quadrupole_coupling_size_MHz": 94.7, "highest_NQR_line_MHz": 20.3}, "Cu1": {"Vzz_1e21_V_per_m2": -8.46, "asymmetry": 0.59, "Vzz_axis": "at 86° to its shortest bond (to O)", "isotope": "63Cu", "quadrupole_coupling_size_MHz": 45.0, "highest_NQR_line_MHz": 23.8}, "Cu2": {"Vzz_1e21_V_per_m2": -7.67, "asymmetry": 0.95, "Vzz_axis": "at 87° to its shortest bond (to O)", "isotope": "63Cu", "quadrupole_coupling_size_MHz": 40.8, "highest_NQR_line_MHz": 23.2}, "O1": {"Vzz_1e21_V_per_m2": -2.3, "asymmetry": 0.0, "isotope": "17O", "quadrupole_coupling_size_MHz": 1.42, "highest_NQR_line_MHz": 0.427}, "O2": {"Vzz_1e21_V_per_m2": -18.7, "asymmetry": 0.0, "isotope": "17O", "quadrupole_coupling_size_MHz": 11.6, "highest_NQR_line_MHz": 3.47}, "O3": {"Vzz_1e21_V_per_m2": -13.8, "asymmetry": 0.0, "isotope": "17O", "quadrupole_coupling_size_MHz": 8.55, "highest_NQR_line_MHz": 2.56}, "O4": {"Vzz_1e21_V_per_m2": -13.1, "asymmetry": 0.0, "isotope": "17O", "quadrupole_coupling_size_MHz": 8.08, "highest_NQR_line_MHz": 2.42}, "O5": {"Vzz_1e21_V_per_m2": -16.5, "asymmetry": 0.0, "isotope": "17O", "quadrupole_coupling_size_MHz": 10.2, "highest_NQR_line_MHz": 3.06}, "O6": {"Vzz_1e21_V_per_m2": 9.41, "asymmetry": 0.24, "isotope": "17O", "quadrupole_coupling_size_MHz": 5.83, "highest_NQR_line_MHz": 1.73}, "O7": {"Vzz_1e21_V_per_m2": 10.0, "asymmetry": 0.14, "isotope": "17O", "quadrupole_coupling_size_MHz": 6.2, "highest_NQR_line_MHz": 1.85}}}, "structure": {"cell": {"a": 6.682, "c": 10.476}, "sites": [["La", "2g", 0, 0, 0.2058], ["La", "2h", "1/3", "2/3", 0.2547], ["La", "2i", "2/3", "1/3", 0.2768], ["Cu", "3j", 0.503, 0.497, 0], ["Cu", "3k", 0.1613, 0.8387, 0.5], ["O", "1a", 0, 0, 0], ["O", "1b", 0, 0, 0.5], ["O", "1c", "1/3", "2/3", 0], ["O", "1d", "1/3", "2/3", 0.5], ["O", "1e", "2/3", "1/3", 0], ["O", "6l", 0.0042, 0.3213, 0.3557], ["O", "6l", 0.3767, 0.0108, 0.8442]], "relaxed_in": "r²SCAN", "starting_structure": "a calculated one from the Alexandria database"}, "ground_state": {"method": "r²SCAN", "program": "dft", "energy_above_hull_meV_per_atom": 81, "magnetic_order": "none"}, "notes_on_the_results": {"notes": ["By Löwdin's projections, Cu1's d orbitals hold 9.23 electrons, and dxy + dx²−y² − (dxz + dyz)/2 − dz² is −0.60, with z along the axis of Vzz; Cu2's d orbitals hold 9.23 electrons, and dxy + dx²−y² − (dxz + dyz)/2 − dz² is −0.59, with z along the axis of Vzz. These counts move charge from anions to cations, so they compare only between sites with like neighbours, and to about 0.03 electron. A positive imbalance makes Vzz more positive, but uneven p orbitals, which aren't counted, often outweigh it.", "At La1, La2, La3, O1, O2, O3, O4, O5, O6 and O7, a coarser mesh of k-points may change the gradient by up to a quarter, or by 0.04 × 10²¹ V/m² where it is small.", "Where the asymmetry is near 1, Vzz's sign and axis say little.", "The remaining notes are on the crystal's structure and ground state.", "Another structure of this formula, one from the Materials Project in space group C2/m, lies 12 meV per atom below the crystal.", "By the formula's charges, there are holes on its Cu or its anions, which r²SCAN may spread too far. So the real crystal may have moments or a gap, as most other salts with such holes do in our calculations."]}, "run_times": {"this_property": ["r²SCAN single point with electric field gradients, 2 runs (29 atoms): 18 s (144 k-points) and 35 s (320 k-points) on 16 vCPUs (AMD EPYC).", "r²SCAN single point (29 atoms, 320 k-points): 49 s on 16 vCPUs (AMD EPYC).", "Together these used 27 vCPU-minutes."]}}